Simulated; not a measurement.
{"material": "amorphous Si₈₉B₁₁ at 2.244 g/cm³", "nominal_atomic_percent": {"B": 11.0, "Si": 89.0}, "how_its_cells_were_made": "Learned potentials (NEPs) cooled 6 melts of about 100 atoms (starting temperature 2500 to 2900 K) at 5.4 to 360 K/ps, at the stated density. Of several coolings of each, the amorphous one of lowest energy was annealed by the learned potential PET-MAD. The amorphous ones were 3 from NEP89 and 3 from the NEP fitted to PBEsol. VASP, in r²SCAN+rVV10 without spin, then relaxed each glass's atoms at 0 K. Springs hindered gas molecules from forming while it was hot. The density is an input. So fast a quench leaves far more dangling bonds than a real film has, and the composition may really crystallise or unmix.", "cell": "Number 1 of 6. One cell's values scatter about the glass's.", "atoms_in_the_cell": {"B": 12, "Si": 92}, "structure": {"method": "A learned potential's quench, last relaxed in r²SCAN+rVV10 by our DFT code.", "cubic_cell_side_angstrom": 12.616, "positions_angstrom": {"B": [[6.4, 0.48, 0.62], [5.53, 0.08, 11.79], [5.89, 0.19, 10.11], [6.9, 12.18, 8.87], [5.47, 3.43, 12.01], [5.28, 11.66, 8.93], [8.13, 12.56, 0.7], [6.25, 2.08, 12.57], [7.49, 1.09, 9.41], [6.21, 11.73, 7.34], [6.37, 4.88, 11.68], [7.8, 1.62, 0.43]], "Si": [[10.21, 3.19, 7.26], [6.46, 3.78, 7.21], [8.42, 1.62, 11.07], [7.7, 12.26, 4.16], [5.8, 6.51, 10.78], [4.23, 2.89, 10.47], [5.76, 2.55, 3.19], [5.02, 9.49, 12.02], [11.11, 10.5, 4.93], [11.19, 6.48, 5.81], [2.13, 10.76, 3.6], [11.22, 7.59, 2.69], [12.51, 0.26, 8.5], [3.88, 11.62, 12.37], [7.86, 5.45, 8.14], [5.38, 3.94, 5.06], [0.96, 7.04, 2.98], [1.75, 3.26, 3.58], [4.53, 4.09, 8.51], [8.06, 2.09, 7.64], [5.92, 0.27, 2.68], [1.01, 0.3, 6.39], [3.15, 1.07, 7.07], [0.88, 12.57, 2.68], [8.73, 11.94, 9.81], [10.63, 2.47, 4.94], [7.38, 9.22, 12.06], [1.28, 1.58, 12.01], [10.56, 2.53, 10.88], [8.11, 5.4, 10.63], [2.7, 3.38, 7.26], [7.13, 5.45, 0.85], [5.79, 6.07, 4.24], [10.63, 11.43, 8.53], [11.19, 6.96, 9.17], [1.94, 10.7, 11.18], [2.02, 5.08, 0.11], [0.81, 7.03, 6.49], [0.86, 9.27, 7.35], [2.99, 4.4, 5.19], [4.98, 8.08, 7.64], [1.55, 0.12, 10.21], [10.24, 4.66, 11.82], [2.05, 8.93, 2.02], [5.4, 9.33, 3.44], [0.97, 3.77, 8.85], [11.32, 9.16, 8.26], [8.15, 7.63, 0.98], [4.54, 7.84, 5.21], [8.76, 11.15, 12.02], [0.66, 6.07, 8.57], [7.93, 6.97, 4.52], [4.46, 11.46, 3.92], [11.21, 3.84, 1.31], [0.28, 1.57, 4.46], [3.76, 0.69, 9.35], [8.83, 1.1, 5.61], [7.76, 7.75, 10.32], [2.0, 3.51, 10.96], [10.0, 9.72, 2.97], [9.74, 3.75, 3.13], [11.43, 12.4, 1.52], [0.75, 9.36, 0.09], [2.43, 6.7, 4.89], [10.1, 5.51, 7.64], [2.28, 9.43, 9.25], [10.46, 8.64, 6.18], [7.21, 7.68, 8.08], [7.7, 3.26, 1.86], [1.12, 7.1, 11.89], [7.56, 10.83, 6.1], [2.61, 0.62, 1.12], [0.8, 10.74, 5.54], [11.7, 2.4, 8.83], [7.77, 8.73, 3.02], [10.47, 7.86, 0.5], [11.48, 6.59, 11.42], [4.24, 6.36, 9.06], [4.35, 8.34, 1.47], [9.74, 11.73, 6.38], [9.96, 5.99, 3.88], [0.7, 4.79, 2.04], [4.89, 12.43, 6.11], [2.21, 7.18, 9.85], [9.21, 12.05, 2.34], [4.13, 4.25, 0.77], [3.55, 2.52, 2.22], [11.7, 1.75, 0.18], [5.11, 6.1, 1.96], [10.9, 10.27, 0.44], [4.56, 9.8, 9.3], [8.16, 8.56, 6.21]]}}, "density": {"method": "It's an input.", "g_per_cm3": 2.24}, "pressure": {"method": "The static pressure at that density, in r²SCAN+rVV10 by our DFT code.", "known_error": "It was within 1.5 GPa of VASP's in 19 films. It depends on the quench, and isn't a prediction of a deposited film's stress.", "gpa": -2.1}, "thermal_conductivity": {"method": "Calculated by the harmonic theory of Allen and Feldman, in r²SCAN+rVV10 without spin, by our plane-wave PAW DFT code. That relaxed the cell's atoms again at its volume, to 0.003 eV/Å, and found its force constants by perturbation theory, at 500 eV and the k-point (¼, ¼, ¼). They were interpolated to 4×4×4 wavevectors. The long-ranged forces of the Born charges are left out in this cell, where the filled and empty levels at that k-point, which may be a defect's, lie within 0.5 eV, and the levels there are smeared by 0.05 eV. A mode's diffusivity sums its couplings to the others by the heat flux, and we gave that sum's delta function a Gaussian's standard deviation of 1.1 meV, which is four spacings of the lower half of the modes. The modes have Bose–Einstein statistics, and the structure is frozen at every temperature. Anharmonicity, the long free paths of sound waves, any electrons' heat and a film's interfaces are left out.", "known_error": "It failed its check, and can read far too low. For 17 films of silicon nitride, silicon and carbon at room temperature, it gave a median 0.7 of the measured value, and 0.4 to 1.0 for eight in ten. It told them apart no better than one constant does. Hydrogenated silicon came out at a third of the measured value, and a bulk diamond-like carbon at under a tenth. Three carbon films read 0.8 to 1.5 at room temperature, and 0.4 to 0.9 at 100 K.", "cautions": ["Some of these results are doubtful; see the notes after them."], "at_300_k_w_per_m_k": 0.775, "along_x_y_and_z_at_300_k_w_per_m_k": [0.785, 0.736, 0.805], "by_temperature_w_per_m_k": {"100 K": 0.468, "150 K": 0.614, "200 K": 0.697, "250 K": 0.746, "300 K": 0.775, "400 K": 0.808, "500 K": 0.825, "600 K": 0.834}, "notes_on_the_results": {"cautions": ["In this cell, halving or doubling the Gaussian changes the value at 300 K by 13%.", "In this cell, halving or doubling the Gaussian changes the value at 100 K by 20%."]}}, "run_times": ["r²SCAN+rVV10 relaxation, perturbation theory and Allen–Feldman sums in our DFT code (104 atoms): 1,636 s on 16 vCPUs (AMD EPYC)."]}